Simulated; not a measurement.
{"formula": "ZrTi2Co", "space_group": "P4/mmm", "property": "magnetic ground state among collinear orders", "method": {"name": "r²SCAN", "program": "our DFT code", "known_error": "On metals of V to Ni other than oxides and halides in our tests, it told rightly whether a magnet has a net moment or is an antiferromagnet in 82 of 96, made strong magnets' net moments 14% too large on average, and gave moments to 13 of 22 that have no magnetic order. Its competing phases and elements may have used any of our builds. Put on one zero, their energies agreed within 0.13 meV per atom in nine of ten, but about one magnetic run in fifty ended in another state."}, "notes": ["The moments are spins alone, and a site's is that within a sphere whose radius is about 0.4 of its atom's shortest bond.", "The polarisation is averaged over about 0.1 eV.", "Moments that are too large can reverse the polarisation's sign, as they do in iron.", "r²SCAN puts the magnetic metals Cr, Fe and Co too low in energy beside many of their compounds, so one that has been made can seem unstable, most of all where that element is among its competing phases.", "In our tests r²SCAN made most magnetic metals' net moments too large, a few by over half. A weak moment can be several times too large, and even a large one may not be real."], "caution": "Some of these results are doubtful; see the notes after them.", "structure": {"cell": {"a": 3.051, "c": 7.129}, "sites": [["Zr", "1a", 0, 0, 0], ["Ti", "2h", 0.5, 0.5, 0.2948], ["Co", "1b", 0, 0, 0.5]], "relaxed_in": "r²SCAN", "starting_structure": "a calculated one from the Alexandria database"}, "values": {"magnetic_order": "ferromagnetic", "kind_of_order_is_decided_in_this_method": false, "net_moment_μB_per_formula_unit": 0.97, "magnetisation_T": 0.17, "site_moments_μB": {"Ti": -0.09, "Co": 1.4}, "spin_polarisation_at_fermi_level_percent": 5, "list_of_orders": [{"order": "parallel spins", "energy_meV_per_magnetic_atom": 0}, {"order": "spins opposed in none of the Co–Co pairs at 3.05 Å, none at 4.32 Å and all at 7.13 Å", "energy_meV_per_magnetic_atom": 6.7}, {"order": "spins opposed in 1/4 of the Co–Co pairs at 3.05 Å, half at 4.32 Å and none at 7.13 Å", "energy_meV_per_magnetic_atom": 29}, {"order": "spins opposed in half of the Co–Co pairs at 3.05 Å, all at 4.32 Å and none at 7.13 Å", "energy_meV_per_magnetic_atom": 49}, {"order": "spins opposed in all of the Co–Co pairs at 3.05 Å, none at 4.32 Å and none at 7.13 Å", "energy_meV_per_magnetic_atom": 98}]}, "ground_state": {"method": "r²SCAN", "program": "our DFT code", "energy_above_hull_meV_per_atom": 65}, "repeats": [{"of": "relaxation and ground state", "report": ["VASP relaxed ZrTi₂Co again in r²SCAN, from our DFT code's structure but with its own starting spins, with VASP's own PAW files and energies of the elements. Our DFT code's values are in brackets.", "It has space group P4/mmm, with a = 3.050 Å (3.051 Å), c = 7.141 Å (7.129 Å), and no atom shifted by more than 0.001 Å within the cell.", "Formation energy: −0.140 eV per atom (−0.139).", "Volume: 16.60 Å³ per atom (16.59).", "Gap: 0.00 eV (0.00).", "Net moment: 1.00 μB per formula unit (0.97).", "Largest site moment: 1.41 μB (1.40).", "Magnetism: undecided, since the lowest states are too close to rank with confidence. One has opposed spins and no net moment, and the results here are for another, which is ferromagnetic, with a net moment of 1.00 μB per formula unit (μ₀M = 0.175 T). The moments within atomic spheres, whose radii are about 0.4 of each atom's shortest bond and so grow with it, are Ti −0.08, Co 1.41 μB.", "This is the lowest state found from nine collinear starts. On the structure relaxed from parallel spins, rougher runs with fewer k-points give the states these energies in meV per Co, by the share of Co–Co pairs that are opposed: parallel, 0; none at 3.05 Å, none at 4.32 Å and all at 7.12 Å, +2.3; 1/4 at 3.05 Å, half at 4.32 Å and none at 7.12 Å, +30; half at 3.05 Å, all at 4.32 Å and none at 7.12 Å, +49; all at 3.05 Å, none at 4.32 Å and none at 7.12 Å, +100. With each relaxed and with the full k-points, the best other state lies 3.0 meV per Co higher. The list leaves out further states, from +67 up."], "run_times": {"this_calculation": ["VASP, r²SCAN single point, 9 runs (light settings): from 92 s (4 atoms, 72 k-points, spin-polarised) to 16 min (8 atoms, 256 k-points, spin-polarised) on 4 vCPUs (AMD EPYC), summing to 66 min.", "VASP, r²SCAN single point, 3 runs (spin-polarised): from 13 min (8 atoms, 900 k-points) to 90 min (16 atoms, 128 k-points, light settings) on 16 vCPUs (AMD EPYC), summing to 2.9 h.", "The learned potential PET-OMat, finite-difference Hessian to precondition DFT's relaxation, 4 runs: from 9 s (4 atoms) to 10 s (8 atoms) on 4 vCPUs, summing to 39 s.", "VASP, r²SCAN relaxation, 5 runs (spin-polarised): from 2.5 min (4 atoms, 294 k-points, 2 steps) to 94 min (8 atoms, 900 k-points, 2 steps) on 16 vCPUs, summing to 2.3 h.", "VASP, r²SCAN single point with band energies (4 atoms, 1,800 k-points, bands at 164 k-points, spin-polarised): 9.5 min on 16 vCPUs (AMD EPYC).", "Together these used 89 vCPU-hours."]}}], "notes_on_the_results": {"notes": ["By their coarse meshes of k-points, the list's energies can be several meV off.", "Another structure of this formula, one from OQMD in space group Cmcm, lies 20 meV per atom below the crystal.", "The magnetic order is undecided, since the lowest states are too close to rank with confidence. One of them has opposed spins and no net moment, and the values are for another.", "This is the lowest state found from nine collinear starts. The list's distances and energies, per Co, are from rougher runs with fewer k-points, on the structure relaxed from parallel spins. With the two compared states relaxed and with the full k-points, the best other state lies 3.1 meV per Co higher. The list leaves out further states, from +68 up."]}}